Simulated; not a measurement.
{"formula": "Cs2LiPdF6", "space_group": "C2/m", "property": "effective masses", "method": {"name": "r²SCAN without spin–orbit coupling or phonons, as the bare bands' conductivity masses, averaged over each edge's carriers at 300 K", "program": "The DFT code and BoltzTraP2 26.3.1"}, "notes": ["A carrier's mass is the harmonic mean over directions.", "The distance to the next band is the least at one k-point, among the states within 0.1 eV of the edge.", "A density-of-states mass is that of one band with both spins which would hold as many carriers.", "The moments are held in their order, which a real crystal may have lost at 300 K. Another order, even of nearly the same energy, can halve or double a heavy mass.", "Values are capped at 50 mₑ. A heavier mass is only rough, and the interpolation's noise can make it far too light.", "Coordinates of k are in the reciprocal axes of the conventional cell.", "The remaining notes are on the crystal's structure and ground state.", "r²SCAN can choose the wrong magnetic order, or give one to a crystal that really has none."], "caution": "Some of these results are doubtful; see the notes after them.", "values": {"electron_mass_mₑ": 28, "electron_masses_by_direction_mₑ": {"at 3° from the normal to the bc plane": 16, "along b": 28, "at 3° from c": "over 50"}, "electron_density_of_states_mass_mₑ": 13, "effective_density_of_conduction_states_at_300_K_per_cm3": 1.2e+21, "conduction_bottom_at": "zone-boundary point k = (1, 0, 0)", "distance_to_the_next_conduction_band_of_its_spin_eV": 4.5, "distance_to_the_conduction_bottom_of_the_other_spin_eV": 0.52, "hole_mass_mₑ": 36, "hole_masses_by_direction_mₑ": {"along b": 21, "at 2° from c": 30, "at 2° from the normal to the bc plane": "over 50"}, "hole_density_of_states_mass_mₑ": 13, "effective_density_of_valence_states_at_300_K_per_cm3": 1.2e+21, "valence_top_at": "Γ", "distance_to_the_next_valence_band_of_its_spin_eV": 1.46, "distance_to_the_valence_top_of_the_other_spin_eV": 1.33}, "structure": {"cell": {"a": 10.692, "b": 6.299, "c": 5.209, "beta": 90.61}, "sites": [["Cs", "4i", 0.3373, 0, 0.2335], ["Li", "2a", 0, 0, 0], ["Pd", "2c", 0, 0, 0.5], ["F", "4i", 0.1437, 0, 0.7282], ["F", "8j", 0.0755, 0.2152, 0.2407]], "relaxed_in": "r²SCAN", "starting_structure": "a calculated one from the Alexandria database"}, "ground_state": {"method": "r²SCAN", "program": "dft", "energy_above_hull_meV_per_atom": 47, "magnetic_order": "ferromagnetic", "kind_of_order_is_decided_in_this_method": false}, "notes_on_the_results": {"notes": ["Electrons, whose edge lies at the zone-boundary point k = (1, 0, 0): 16.5 mₑ at 3° from the normal to the bc plane, 28.3 along b and 83 at 3° from c, with a harmonic mean of 27.8. Their density-of-states mass, that of one band with both spins which would hold as many carriers as all their valleys do, is 12.9 mₑ. At the edge's own wavevector, the next band of its spin lies 5.94 eV higher. Among the states within 0.1 eV of the edge, that vertical distance falls to about 4.50 eV. The other spin's edge lies about 0.52 eV higher.", "The valence band comes within 0.02 eV of its top at the zone-boundary point k = (1, 0, 0) too.", "Holes, whose edge lies at Γ: 20.9 mₑ along b, 29.6 at 2° from c and 560 at 2° from the normal to the bc plane, with a harmonic mean of 36.0. Their band comes within 0.02 eV of that edge at the zone-boundary point k = (1, 0, 0), where the gap counts as direct. Their density-of-states mass, that of one band with both spins which would hold as many carriers as all their valleys do, is 13.4 mₑ. At the edge's own wavevector, the next band of its spin lies 1.49 eV lower. Among the states within 0.1 eV of the edge, that vertical distance falls to about 1.46 eV. The other spin's edge lies about 1.33 eV lower.", "The gap of these bands, 0.87 eV, is well under HSE06's, 2.56, so their edges may be other states than the real ones, or have other shapes.", "The remaining notes are on the crystal's structure and ground state.", "The crystal's relaxation began in space group P-3m1 with 10 atoms in the primitive cell, and didn't keep that symmetry.", "The magnetic order is undecided, since the lowest states are too close to rank with confidence.", "Without a U, the gap in r²SCAN of a compound with moments on an open d shell can be several times too narrow."], "on_the_method": {"known_error": "We have no test on magnets or on bands as narrow as its electrons' and holes', whose masses depend strongly on the functional, and whose real carriers often hop as small polarons."}}, "run_times": {"this_property": ["r²SCAN single point with band energies, 5 runs (10 atoms, 216 k-points, spin-polarised): from 12 s (bands at 1 k-point) to 32 s (bands at 320 k-points) on 16 vCPUs (Intel Xeon), summing to 97 s.", "BoltzTraP2, band interpolation and Boltzmann transport (10 atoms, 2 bands, 126 irreducible k-points): 3 s on 4 vCPUs (Intel Xeon).", "Together these used 26 vCPU-minutes."]}}